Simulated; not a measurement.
{"formula": "La2MnNi2", "space_group": "Immm", "property": "magnetic ground state among collinear orders", "method": {"name": "r²SCAN", "program": "dft", "known_error": "On metals of V to Ni other than oxides and halides in our tests, it told rightly whether a magnet has a net moment or is an antiferromagnet in 82 of 96, made strong magnets' net moments 14% too large on average, and gave moments to 13 of 22 that have no magnetic order. Its competing phases and elements may have used any of our builds. Put on one zero, their energies agreed within 0.13 meV per atom in nine of ten, but about one magnetic run in fifty ended in another state."}, "notes": ["The moments are spins alone, and a site's is that within a sphere whose radius is about 0.4 of its atom's shortest bond.", "Plain r²SCAN's moments in the antiferromagnetic metals that we tested were about right where the measured ones are large, but 1 to 2 μB too high where those are about 2 μB or less. Plain r²SCAN also gives moments, small or large, to many metals that have no magnetic order."], "caution": "Some of these results are doubtful; see the notes after them.", "values": {"magnetic_order": "antiferromagnetic", "kind_of_order_is_decided_in_this_method": true, "net_moment_μB_per_formula_unit": 0.0, "site_moments_μB": {"La": [0.06, -0.06], "Mn": [3.8, -3.8]}, "list_of_orders": [{"order": "the ground state's order (spins opposed in all of the Mn–Mn pairs at 4.34 Å, half at 5.56 Å and none at 5.59 Å)", "energy_meV_per_magnetic_atom": -26}, {"order": "spins opposed in all of the Mn–Mn pairs at 4.34 Å, half at 5.56 Å and all at 5.59 Å", "energy_meV_per_magnetic_atom": -11.1}, {"order": "parallel spins", "energy_meV_per_magnetic_atom": 0}, {"order": "spins opposed in none of the Mn–Mn pairs at 4.34 Å, half at 5.56 Å and all at 5.59 Å", "energy_meV_per_magnetic_atom": 3.8}]}, "structure": {"cell": {"a": 4.368, "b": 5.556, "c": 8.59}, "sites": [["La", "4i", 0, 0, 0.304], ["Mn", "2b", 0, 0.5, 0.5], ["Ni", "4g", 0, 0.2368, 0]], "relaxed_in": "r²SCAN", "starting_structure": "a calculated one from the Alexandria database"}, "ground_state": {"method": "r²SCAN", "program": "dft", "energy_above_hull_meV_per_atom": 54}, "notes_on_the_results": {"notes": ["By their coarse meshes of k-points, the list's energies can be several meV off.", "Spins are opposed in all of the Mn–Mn pairs at 4.37 Å and in 2/5 at 5.56 Å. The spins form alternating (101) layers, 3.9 Å apart.", "This is the lowest state found from six collinear starts. The list's distances and energies, per Mn, are from rougher runs with fewer k-points, on the structure relaxed from parallel spins. With the two compared states relaxed and with the full k-points, this state lies 31 meV per Mn below parallel spins. The list leaves out further states, from +20 up.", "In its magnetic order, a distortion strains the crystal by up to 0.5%, which is averaged out in the structure that is given."]}}